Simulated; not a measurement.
{"formula": "K2Sn(OH)6", "space_group": "R-3", "property": "band gap", "method": {"name": "HSE06, without phonons or spin–orbit coupling, but for the values that name the coupling", "program": "dft"}, "notes": ["The change that spin–orbit coupling makes to the gap is from HSE06 made self-consistent with it."], "values": {"band_gap_eV": 5.73, "gap_type": "direct", "valence_top_at": "Γ", "conduction_bottom_at": "Γ", "least_direct_gap_eV": 5.73, "band_gap_with_spin_orbit_eV": 5.72, "least_direct_gap_with_spin_orbit_eV": 5.72}, "structure": {"cell": {"a": 6.553, "c": 12.604}, "sites": [["K", "6c", 0, 0, 0.2884], ["Sn", "3a", 0, 0, 0], ["O", "18f", 0.04, 0.4611, 0.7598], ["H", "18f", 0.0043, 0.562, 0.8038]], "relaxed_in": "r²SCAN", "starting_structure": "a measured one from the Crystallography Open Database"}, "ground_state": {"method": "r²SCAN", "program": "dft", "energy_above_hull_meV_per_atom": 0, "band_gap_eV": 4.61, "band_gap_with_spin_orbit_eV": 4.61, "magnetic_order": "none"}, "notes_on_the_results": {"on_the_method": {"known_error": "In our tests on crystals other than halides to which it gave 4 to 6 eV, HSE06 missed 14 measured band gaps by 0.4 eV on average, nearly always too narrow, and 28 edges of absorption by as much, either way."}}, "run_times": {"this_property": ["HSE06 single point with band energies (15 atoms, 50 k-points, bands at 2 k-points): 12 s on 16 vCPUs (AMD EPYC).", "HSE06 single point (15 atoms, 3×3×3 k-mesh): 7 s on 16 vCPUs (AMD EPYC).", "HSE06+SOC single point (15 atoms, 3×3×3 k-mesh): 29 s on 16 vCPUs (AMD EPYC).", "Together these used 13 vCPU-minutes."]}}